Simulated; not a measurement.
{"formula": "CdBi2", "space_group": "I4/mmm", "property": "optical response and colour of a metal", "method": {"name": "r²SCAN+rVV10", "program": "dft", "known_error": "In our tests on 21 metals, its reflectance near 633 nm missed the measured one by 4 percentage points in the median, but by 19 to 28 in copper, TiN and AuAl₂, and in an earlier test by 38 in VN."}, "notes": ["The spectrum is that of independent particles, without local fields or spin–orbit coupling. The free electrons' damping isn't calculated, but taken as 0.1 eV. The transitions between bands are smeared by 0.1 eV, and their lifetimes, which would smooth peaks and dips, are left out.", "A reflectance is a flat surface's at normal incidence, and the colour is that of its mirror reflection in daylight. They and ε are means over polarisations. The film is free-standing and has that mean ε, and the sunlight is AM1.5G. The sphere is far smaller than the wavelength, and a value for a range is a mean over photon energy. The dip is the lowest clear local minimum from 390 to 750 nm, and its place is only rough.", "The lowest plasmon is taken as the first energy at which ε₁ rises through zero with an ε₂ under 2, or under 5 if that zero is sharp. The strongest peak of energy loss can lie far higher. Over 8 eV ε₁ often grazes zero, so the plasmon can be many eV wide, and another zero could have counted. Its energy hasn't been tested against measurement."], "values": {"unscreened_plasma_energy_of_free_electrons_eV": 7.0, "least_unscreened_plasma_energy_over_polarisations_eV": 6.12, "polarisation_of_plasmon_and_onset": "across c", "lowest_plasmon_eV": 11.3, "interband_onset_eV": null, "reflectance_percent": {"450 nm": 55, "550 nm": 74, "633 nm": 76, "650 nm": 76}, "permittivity_at_633_nm": {"ε1": -18, "ε2": 18}, "dip_in_reflectance": {"wavelength_nm": 430, "reflectance_percent": 49}, "interband_ε2": {"0.5 eV": 88, "0.75 eV": 33, "1 eV": 21, "1.25 eV": 32, "1.5 eV": 24, "2 eV": 17, "3 eV": 12, "5 eV": 3.1}, "plasmonic_quality_−ε1/ε2_at_633_nm": 0.98, "colour_CIELAB": {"L*": 88, "a*": -3, "b*": 14, "C*": 14}, "sunlight_absorbed_by_an_opaque_piece_percent": 25, "daylight_through_a_10_nm_film_percent": 27, "width_of_hyperbolic_range_eV": 0.0, "absorption_of_a_small_sphere_in_water_um2_per_um3": {"400 to 700 nm": 19, "700 to 1350 nm": 2.4}, "mean_interband_ε2_from_800_to_2500_nm": 34}, "structure": {"cell": {"a": 4.406, "c": 9.641}, "sites": [["Cd", "2a", 0, 0, 0], ["Bi", "4e", 0, 0, 0.3059]], "relaxed_in": "r²SCAN+rVV10", "starting_structure": "a calculated one from the Alexandria database"}, "ground_state": {"method": "r²SCAN+rVV10", "program": "dft", "energy_above_hull_meV_per_atom": 166, "magnetic_order": "none"}, "notes_on_the_results": {"notes": ["The free electrons' plasma energy is 7.00 eV (7.4 across c and 6.1 along c). The plasmon is given for light polarised across c, where the crystal conducts best. With the transitions between bands, the lowest plasmon lies at 11.30 eV, where that polarisation's ε₁ rises through zero and ε₂, with the free electrons' part, is 0.71.", "Up to 8 eV, the mean ε₂ of the transitions between bands has local peaks of 32 at 1.3 eV, 14 at 3.3 eV and 3.9 at 6.2 eV. For light polarised across c, the ε₂ of the transitions between bands is already over 1 at 0.3 eV, the lowest energy that is looked at, so no onset is given. A clear window, in which it stays under 1 just above the plasmon, is looked for only where the plasmon lies under 5 eV.", "At 633 nm, depending on the polarisation, it reflects 76% across c and 74% along c, a contrast of 2 points.", "Between 0.5 and 5 eV, a small sphere of it in water absorbs with its most prominent peak at 2.75 eV, where its cross-section for each volume is 37 μm² per μm³ and ε is −3.9 + 6.3i for the polarisation that absorbs most. By 5 eV that cross-section has risen further, to 151. The sphere's plasmon needs ε₁ near −3.5 and a small ε₂.", "From 0.98 eV to 1.50 eV, ε₁ is negative for one polarisation and positive for another. But to count as hyperbolic it has to be larger in size than ε₂ in both, and no such range is 0.05 eV wide. Within that stretch it comes nearest at 1.10 eV, where ε is −54 + 27i across c and 19 + 23i along c.", "The remaining notes are on the crystal's structure and ground state.", "Another structure of this formula, one built by analogy with a form of CdAs₂, in space group I4_122, lies 99 meV per atom below the crystal."]}, "run_times": {"this_property": ["r²SCAN+rVV10 single point with independent-particle optics (3 atoms, 600 k-points, 52 bands, k·p interpolation between the k-points): 34 s on 4 vCPUs (AMD EPYC)."]}}